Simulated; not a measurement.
{"formula": "Na6PbO5", "space_group": "I4mm", "property": "electronic permittivity and Born charges", "method": {"name": "HSE06 perturbation theory, with the ions held, on the structure from r²SCAN", "program": "dft", "known_error": "In our tests of HSE06 on 19 crystals without moments, the electronic permittivity was typically 2% from the measured one, and at worst 35% too low."}, "notes": ["The indices and the reflectance, at normal incidence, hold well below the gap and above the vibrations, and the polarisability is by Clausius and Mossotti's relation. A single permittivity is a mean over directions, and the single index and the reflectance follow from the mean electronic permittivity. The principal indices are listed lowest first, and the birefringence is their spread.", "Tensors have x along a and y in the plane of a and b, and a Born tensor is that of the atom at its site's listed position, with a row for each direction of the field. An element's sites are numbered in the structure's order.", "The structure's stability wasn't tested in HSE06.", "The values leave out spin–orbit coupling.", "The remaining notes are on the crystal's structure and ground state.", "The gap in r²SCAN is typically 20 to 30% too narrow, by our tests."], "structure": {"cell": {"a": 7.71, "c": 5.522}, "sites": [["Na", "4b", 0, 0.5, 0], ["Na", "8c", 0.1986, 0.1986, 0.098], ["Pb", "2a", 0, 0, 0.6578], ["O", "2a", 0, 0, 0.2748], ["O", "8d", 0.2725, 0, 0.7603]], "relaxed_in": "r²SCAN", "starting_structure": "a calculated one from the Materials Project"}, "values": {"electronic_permittivity": 3.1, "refractive_index": 1.76, "principal_refractive_indices": [1.741, 1.772, 1.772], "birefringence": 0.031, "reflectance_below_the_gap": 0.076, "electronic_polarisability_Å3_per_formula_unit": 16.1, "electronic_permittivity_tensor": [[3.14, 0, 0], [0, 3.14, 0], [0, 0, 3.03]], "born_charges_e": [{"site": "Na1", "mean": 1.01, "tensor": [[1.06, 0, 0], [0, 1.07, 0], [0, 0, 0.91]]}, {"site": "Na2", "mean": 1.02, "tensor": [[1.0, 0.18, 0.12], [0.18, 1.0, 0.12], [-0.02, -0.02, 1.05]]}, {"site": "Pb", "mean": 3.31, "tensor": [[3.38, 0, 0], [0, 3.38, 0], [0, 0, 3.15]]}, {"site": "O1", "mean": -1.87, "tensor": [[-1.5, 0, 0], [0, -1.5, 0], [0, 0, -2.62]]}, {"site": "O2", "mean": -1.88, "tensor": [[-2.4, 0, -0.2], [0, -1.6, 0], [-0.17, 0, -1.64]]}]}, "ground_state": {"method": "r²SCAN", "program": "dft", "energy_above_hull_meV_per_atom": 0, "magnetic_order": "none"}, "run_times": {"this_property": ["HSE06 single point (12 atoms, 32 k-points): 14 s on 16 vCPUs (AMD EPYC).", "HSE06 DFPT permittivity and Born charges with their ground state (12 atoms, 32 k-points, further k-points of its own for the field's response): 52 s on 16 vCPUs (AMD EPYC).", "Together these used 18 vCPU-minutes."]}}